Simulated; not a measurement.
{"material": "Ti on ZnTe(110)", "family": "semiconductors under one contact", "design": {"semiconductor": "ZnTe", "face": "(110)", "contact": "Ti"}, "name": "Ti on ZnTe(110)", "semiconductor": "ZnTe", "semiconductor_face": "(110)", "contact": "Ti", "contact_structure": "hcp", "contact_space_group": "P6_3/mmc", "spin": "none, so any magnetic order is left out", "terminating_element": null, "segregated_element": null, "method": "Periodic cells of alternating semiconductor and contact, each with two interfaces and its own orientation of the contact, which takes the strain. The learned potential PET-MAD chose each cell's endings and arrangement. Our DFT code then relaxed all but the semiconductor's middle in r²SCAN (PAW, 480 eV). A barrier joins r²SCAN's Fermi level to the bulk's HSE06 band edges through the electrostatic potential in that middle, with spin–orbit coupling in the valence edge. It and the interface energy are means of the cell's two interfaces. The interface energy is against the bulk semiconductor and the strained contact, whose strain energy is the learned potential's, at the chemical potentials given, and against the pure element for any added atoms. A relaxation has settled once its forces are under 0.12 eV/Å and the next step promises under 0.03 eV, or once they are under 0.35 eV/Å and two steps have gained under 0.03 eV.", "check_against_measurements": {"summary": "The calculated electron barriers were compared with 84 published values, for cleanly laid metals and a few silicides on 16 semiconductors, and their difference between two semiconductors under one contact was 0.42 eV off (root mean square), or 0.38 eV without two partly finished cases. Diamond, SiC, GaN and ZnO were then set aside, as their barriers had been 0.6 to 1.2 eV off in separate checks of changing the contact, and on the other eleven it was 0.30 eV off, against 0.58 eV for predicting none, with barriers that were 0.16 eV too low on average, and nearly 0.4 eV on ZnS, ZnTe and CdTe. The difference between two contacts on one III–V crystal was worse than predicting none, and so was that between two nitrides or other such compounds on Si or Ge. On Ge, counting a later comparison, six of the seven contacts that were calculated under 0.35 eV measure 0.49 to 0.60. The ordered alloys, InAs, GaSb, AlSb, AlP, BP, BAs, BeTe, CdSe, the polar faces of CdS, compound contacts on any of these but Si and Ge, hole barriers, interface energies and the effect of changing the face are unchecked.", "properties": {"electron barrier": {"bar": "missed, with an error in a change of 0.42 eV, against a bar of 0.40 and 1.50 for predicting no change, once two partly finished cases are counted", "least_change_taken_as_resolved": "0.45 eV"}}, "failed": {"a barrier's change between two contacts on one III–V crystal": "an error in a change of 0.22 eV, against a bar of 0.40 and 0.17 for predicting no change", "a barrier's change between two nitrides or other such compounds on Si or Ge": "an error in a change of 0.36 eV, against a bar of 0.40 and 0.26 for predicting no change"}}, "notes": ["every interface is clean and at 0 K; the search lets the outer 3 to 4 Å of each crystal mix, which for a reactive metal can take up most or all of the contact, as that may be only 11 Å thick", "the search is short and can miss the lowest arrangement, and the barriers have no image lowering or band bending", "the k-mesh is shifted to leave out the zone's centre, so states at a band's very edge aren't sampled; a negative barrier means that the Fermi level lies in the band, and its size is rough", "VASP supplied the band edges' small steps from the k-mesh to the true extrema, and the spin–orbit shift"], "caution": "Some of these results are doubtful; see the notes after them.", "electron_barrier_eV": 0.79, "hole_barrier_eV": 1.17, "hse06_band_gap_eV": 1.96, "interface_energy_J_per_m2": -0.0, "values_are": "means over the cells", "cells_without_a_result": 0, "barrier_standard_error_eV": 0.1, "barrier_standard_error_is": "from these cells' scatter", "chemical_potentials_against_the_elements_eV": {"Zn": -0.57, "Te": -0.57, "Ti": 0.0}, "cells": [{"contact_face": "(10-10)", "contact_strains_percent": [4.2, -6.8], "area_angstrom2": 52.9, "formula": "Te30Ti44Zn24", "electron_barrier_eV": 0.61, "hole_barrier_eV": 1.35, "interface_energy_J_per_m2": -0.41, "k_mesh": [4, 4, 1], "largest_force_eV_per_angstrom": 0.096, "relaxation_settled": true, "thickest_mixed_layer_angstrom": 0.5, "contact_atoms": 44, "contact_atoms_over_3.6_angstrom_from_the_semiconductors": 26, "structure_from_the_learned_potential": {"lattice_angstrom": [[4.324, 6.115, 0.0], [-4.324, 6.115, 0.0], [1.182, -3.592, 44.154]], "species": ["Ti", "Ti", "Ti", "Ti", "Ti", "Ti", "Ti", "Ti", "Ti", "Ti", "Ti", "Ti", "Ti", "Ti", "Te", "Ti", "Ti", "Te", "Te", "Te", "Te", "Zn", "Zn", "Zn", "Te", "Te", "Zn", "Te", "Zn", "Zn", "Te", "Te", "Te", "Zn", "Zn", "Te", "Te", "Zn", "Zn", "Te", "Te", "Zn", "Zn", "Te", "Te", "Zn", "Zn", "Te", "Te", "Zn", "Zn", "Te", "Te", "Zn", "Zn", "Zn", "Zn", "Te", "Te", "Zn", "Te", "Te", "Zn", "Zn", "Zn", "Te", "Te", "Te", "Te", "Ti", "Te", "Ti", "Ti", "Ti", "Ti", "Ti", "Ti", "Ti", "Ti", "Ti", "Ti", "Ti", "Ti", "Ti", "Ti", "Ti", "Ti", "Ti", "Ti", "Ti", "Ti", "Ti", "Ti", "Ti", "Ti", "Ti", "Ti", "Ti"], "cartesian_positions_angstrom": [[0.666, 3.226, -19.521], [0.378, 9.972, -19.4], [-4.419, 6.776, -19.183], [0.584, 6.942, -19.44], [2.354, 5.039, -18.478], [-1.646, 8.298, -18.169], [-1.432, 4.944, -18.389], [2.448, 8.378, -17.554], [0.749, 3.854, -16.767], [0.117, 9.876, -16.768], [-3.273, 6.566, -16.836], [-0.045, 6.757, -16.614], [2.682, 5.834, -15.88], [-1.788, 4.524, -15.596], [-0.432, 2.044, -15.06], [-1.7, 8.518, -15.007], [1.208, 8.126, -14.508], [0.524, 5.364, -14.236], [0.116, 10.592, -14.004], [-2.167, 7.701, -12.106], [2.17, 7.725, -11.79], [0.016, 0.083, -11.752], [-0.008, 6.299, -11.617], [-2.157, 9.138, -9.82], [-0.016, 10.694, -9.709], [0.007, 4.564, -9.706], [2.15, 9.214, -9.633], [-2.159, 7.65, -7.623], [0.002, 6.116, -7.537], [0.003, 12.237, -7.534], [2.161, 7.636, -7.547], [0.0, 10.701, -5.405], [0.0, 4.586, -5.405], [2.162, 3.057, -5.405], [-2.162, 3.057, -5.405], [-2.162, 7.643, -3.243], [2.162, 7.643, -3.243], [-4.324, 6.115, -3.243], [0.0, 6.115, -3.243], [0.0, 10.701, -1.081], [0.0, 4.586, -1.081], [-2.162, 9.172, -1.081], [-2.162, 3.057, -1.081], [-2.162, 7.643, 1.081], [2.162, 7.643, 1.081], [-4.324, 6.115, 1.081], [0.0, 6.115, 1.081], [0.0, 10.701, 3.243], [0.0, 4.586, 3.243], [-2.162, 9.172, 3.243], [-2.162, 3.057, 3.243], [-2.162, 7.643, 5.405], [2.162, 7.643, 5.405], [-4.324, 6.115, 5.405], [0.0, 6.115, 5.405], [-2.159, 9.169, 7.544], [-2.162, 3.066, 7.532], [0.004, 4.576, 7.545], [-0.004, 10.707, 7.624], [0.011, 6.151, 9.633], [-2.168, 7.618, 9.715], [2.174, 7.628, 9.695], [-0.004, 12.193, 9.822], [2.184, 3.249, 11.622], [-2.181, 3.127, 11.738], [-0.011, 4.648, 11.785], [0.016, 10.763, 12.117], [2.087, 7.47, 13.922], [1.657, 2.349, 14.278], [0.916, 5.066, 14.503], [-1.778, 5.166, 15.029], [-0.435, 11.651, 15.018], [-0.317, 7.66, 15.47], [-0.561, 2.752, 15.793], [1.813, 6.97, 16.778], [-2.811, 7.024, 16.976], [2.188, 3.757, 16.704], [1.187, 9.947, 17.028], [-0.304, 5.229, 17.407], [-0.401, 7.991, 18.126], [3.709, 5.683, 17.931], [-0.918, 2.616, 18.303], [1.536, 2.715, 19.278], [1.39, 5.691, 19.678], [1.523, 8.546, 20.103], [-2.43, 5.289, 19.368], [-0.546, 10.17, 20.092], [-0.272, 0.766, 20.432], [-0.505, 3.689, 20.803], [-0.896, 7.235, 20.666], [1.875, 4.018, 22.016], [1.977, 7.07, 22.212], [-2.872, 4.555, 22.081], [-2.992, 7.478, 22.624], [3.776, 5.408, 23.678], [-0.867, 3.008, 23.538], [-0.324, 5.616, 22.824], [-0.382, 8.472, 22.976]]}, "structure_relaxed_in_r2scan": {"lattice_angstrom": [[4.324, 6.115, 0.0], [-4.324, 6.115, 0.0], [1.132, -3.626, 44.081]], "species": ["Ti", "Ti", "Ti", "Ti", "Ti", "Ti", "Ti", "Ti", "Ti", "Ti", "Ti", "Ti", "Ti", "Ti", "Te", "Ti", "Ti", "Te", "Te", "Te", "Te", "Zn", "Zn", "Zn", "Te", "Te", "Zn", "Te", "Zn", "Zn", "Te", "Te", "Te", "Zn", "Zn", "Te", "Te", "Zn", "Zn", "Te", "Te", "Zn", "Zn", "Te", "Te", "Zn", "Zn", "Te", "Te", "Zn", "Zn", "Te", "Te", "Zn", "Zn", "Zn", "Zn", "Te", "Te", "Zn", "Te", "Te", "Zn", "Zn", "Zn", "Te", "Te", "Te", "Te", "Ti", "Te", "Ti", "Ti", "Ti", "Ti", "Ti", "Ti", "Ti", "Ti", "Ti", "Ti", "Ti", "Ti", "Ti", "Ti", "Ti", "Ti", "Ti", "Ti", "Ti", "Ti", "Ti", "Ti", "Ti", "Ti", "Ti", "Ti", "Ti"], "cartesian_positions_angstrom": [[0.627, 3.279, -19.469], [0.459, 9.948, -19.401], [-4.378, 6.796, -19.2], [0.642, 6.925, -19.313], [2.43, 4.988, -18.46], [-1.605, 8.293, -18.227], [-1.415, 5.015, -18.314], [2.436, 8.438, -17.553], [0.724, 3.875, -16.78], [0.147, 9.952, -16.796], [-3.246, 6.662, -16.823], [-0.128, 6.808, -16.523], [2.694, 5.917, -15.954], [-1.784, 4.559, -15.564], [-0.414, 2.068, -15.017], [-1.755, 8.647, -15.011], [1.217, 8.142, -14.54], [0.627, 5.332, -14.23], [0.125, 10.602, -14.003], [-2.158, 7.696, -12.114], [2.13, 7.704, -11.789], [0.003, 0.102, -11.787], [-0.032, 6.261, -11.608], [-2.144, 9.112, -9.856], [-0.024, 10.711, -9.714], [0.004, 4.531, -9.678], [2.127, 9.209, -9.658], [-2.161, 7.653, -7.612], [-0.007, 6.111, -7.557], [-0.003, 12.238, -7.556], [2.151, 7.641, -7.541], [0.0, 10.701, -5.405], [0.0, 4.586, -5.405], [2.162, 3.057, -5.405], [-2.162, 3.057, -5.405], [-2.162, 7.643, -3.243], [2.162, 7.643, -3.243], [-4.324, 6.115, -3.243], [0.0, 6.115, -3.243], [0.0, 10.701, -1.081], [0.0, 4.586, -1.081], [-2.162, 9.172, -1.081], [-2.162, 3.057, -1.081], [-2.162, 7.643, 1.081], [2.162, 7.643, 1.081], [-4.324, 6.115, 1.081], [0.0, 6.115, 1.081], [0.0, 10.701, 3.243], [0.0, 4.586, 3.243], [-2.162, 9.172, 3.243], [-2.162, 3.057, 3.243], [-2.162, 7.643, 5.405], [2.162, 7.643, 5.405], [-4.324, 6.115, 5.405], [0.0, 6.115, 5.405], [-2.159, 9.16, 7.564], [-2.167, 3.061, 7.554], [0.004, 4.574, 7.537], [-0.007, 10.706, 7.616], [0.025, 6.132, 9.656], [-2.172, 7.58, 9.694], [2.172, 7.637, 9.706], [-0.025, 12.16, 9.866], [2.188, 3.195, 11.624], [-2.195, 3.133, 11.782], [0.006, 4.61, 11.776], [-0.018, 10.752, 12.138], [2.057, 7.487, 13.946], [1.556, 2.271, 14.286], [0.963, 5.038, 14.502], [-1.764, 5.18, 14.991], [-0.382, 11.733, 15.071], [-0.326, 7.699, 15.437], [-0.579, 2.764, 15.865], [1.815, 7.027, 16.839], [-2.763, 7.036, 16.985], [2.209, 3.811, 16.645], [1.221, 10.02, 17.083], [-0.276, 5.292, 17.349], [-0.4, 8.05, 18.076], [3.731, 5.733, 17.904], [-0.895, 2.714, 18.279], [1.597, 2.784, 19.241], [1.381, 5.759, 19.594], [1.55, 8.587, 20.043], [-2.405, 5.434, 19.374], [-0.549, 10.318, 20.099], [-0.286, 0.855, 20.387], [-0.494, 3.761, 20.746], [-0.83, 7.308, 20.67], [1.858, 4.012, 22.047], [1.921, 7.063, 22.14], [-2.869, 4.536, 22.083], [-2.955, 7.458, 22.57], [3.744, 5.494, 23.592], [-0.841, 2.926, 23.43], [-0.395, 5.628, 22.826], [-0.398, 8.473, 22.987]]}}, {"contact_face": "(10-10)", "contact_strains_percent": [4.2, -6.8], "area_angstrom2": 79.3, "formula": "Te40Ti64Zn33", "electron_barrier_eV": 1.06, "hole_barrier_eV": 0.9, "interface_energy_J_per_m2": -0.15, "rough_electron_barriers_at_the_semiconductors_upper_and_lower_faces_from_the_field_in_its_middle_eV": [1.37, 0.75], "k_mesh": [4, 4, 1], "largest_force_eV_per_angstrom": 0.107, "relaxation_settled": true, "thickest_mixed_layer_angstrom": 2.2, "contact_atoms": 64, "contact_atoms_over_3.6_angstrom_from_the_semiconductors": 34, "structure_from_the_learned_potential": {"lattice_angstrom": [[4.324, 6.115, 0.0], [-8.647, 6.115, 0.0], [-1.774, -1.138, 40.694]], "species": ["Ti", "Ti", "Ti", "Ti", "Ti", "Ti", "Ti", "Ti", "Ti", "Ti", "Ti", "Ti", "Ti", "Ti", "Ti", "Te", "Te", "Te", "Ti", "Ti", "Ti", "Te", "Zn", "Te", "Te", "Zn", "Zn", "Te", "Te", "Zn", "Te", "Zn", "Te", "Zn", "Te", "Te", "Te", "Zn", "Zn", "Zn", "Te", "Te", "Te", "Zn", "Zn", "Zn", "Te", "Te", "Te", "Zn", "Zn", "Zn", "Te", "Te", "Te", "Zn", "Zn", "Zn", "Te", "Te", "Te", "Zn", "Zn", "Zn", "Te", "Te", "Te", "Zn", "Zn", "Zn", "Te", "Zn", "Zn", "Te", "Zn", "Te", "Zn", "Zn", "Te", "Te", "Te", "Zn", "Zn", "Zn", "Te", "Te", "Ti", "Te", "Te", "Ti", "Ti", "Te", "Te", "Ti", "Ti", "Zn", "Ti", "Ti", "Ti", "Ti", "Ti", "Ti", "Ti", "Ti", "Ti", "Ti", "Ti", "Ti", "Ti", "Ti", "Ti", "Ti", "Ti", "Ti", "Ti", "Ti", "Ti", "Ti", "Ti", "Ti", "Ti", "Ti", "Ti", "Ti", "Ti", "Ti", "Ti", "Ti", "Ti", "Ti", "Ti", "Ti", "Ti", "Ti", "Ti", "Ti", "Ti"], "cartesian_positions_angstrom": [[-4.051, 4.928, -15.795], [-3.042, 9.494, -15.584], [-5.685, 8.511, -15.599], [-1.084, 6.171, -15.495], [0.129, 1.825, -15.209], [1.579, 7.002, -15.054], [3.55, 5.053, -14.729], [-6.496, 5.878, -14.805], [0.836, 4.305, -14.454], [-2.021, 3.954, -14.158], [-3.399, 7.122, -14.158], [-0.839, 8.651, -14.197], [-6.128, 8.59, -13.1], [-0.45, 6.02, -12.86], [-3.505, 9.879, -12.905], [0.483, 0.487, -12.747], [-4.67, 4.963, -12.99], [1.467, 8.032, -12.418], [-0.151, 3.158, -12.088], [2.342, 5.123, -12.108], [-2.454, 4.762, -11.37], [-2.322, 7.679, -11.642], [-6.591, 8.949, -10.295], [0.142, 5.22, -10.157], [-4.453, 10.646, -9.791], [-1.852, 2.819, -9.694], [-2.186, 9.317, -9.518], [-4.226, 4.451, -9.374], [-6.549, 7.74, -7.744], [-4.239, 12.176, -7.573], [2.243, 7.564, -7.51], [0.004, 6.172, -7.512], [-2.195, 7.627, -7.519], [-4.413, 6.217, -7.454], [-4.324, 4.586, -5.405], [-4.324, 10.701, -5.405], [0.0, 4.586, -5.405], [-2.162, 9.172, -5.405], [-6.486, 9.172, -5.405], [-2.162, 3.057, -5.405], [-2.162, 7.643, -3.243], [-6.486, 7.643, -3.243], [-2.162, 1.529, -3.243], [-4.324, 6.115, -3.243], [-8.647, 6.115, -3.243], [0.0, 6.115, -3.243], [-4.324, 4.586, -1.081], [-4.324, 10.701, -1.081], [0.0, 4.586, -1.081], [-2.162, 9.172, -1.081], [-6.486, 9.172, -1.081], [-2.162, 3.057, -1.081], [-2.162, 7.643, 1.081], [-6.486, 7.643, 1.081], [-2.162, 1.529, 1.081], [-4.324, 6.115, 1.081], [-8.647, 6.115, 1.081], [0.0, 6.115, 1.081], [-4.324, 4.586, 3.243], [-4.324, 10.701, 3.243], [0.0, 4.586, 3.243], [-2.162, 9.172, 3.243], [-6.486, 9.172, 3.243], [-2.162, 3.057, 3.243], [-2.162, 7.643, 5.405], [-6.486, 7.643, 5.405], [-2.162, 1.529, 5.405], [-4.324, 6.115, 5.405], [-8.647, 6.115, 5.405], [0.0, 6.115, 5.405], [-4.304, 4.505, 7.517], [2.168, 3.102, 7.522], [-2.228, 9.184, 7.574], [-0.003, 4.622, 7.588], [-2.091, 2.986, 7.594], [-4.333, 10.759, 7.654], [-4.333, 6.493, 9.136], [0.191, 6.284, 9.622], [-6.579, 7.614, 9.662], [-2.147, 7.689, 9.815], [-2.097, 1.713, 9.837], [3.928, 5.746, 10.221], [-5.46, 9.431, 11.138], [-3.067, 9.26, 11.932], [0.965, 4.792, 11.975], [-6.382, 5.911, 13.125], [-4.899, 10.928, 13.162], [-0.865, 1.57, 13.237], [-0.809, 8.046, 13.361], [1.598, 2.703, 13.719], [0.218, 5.589, 14.476], [-2.455, 4.799, 14.456], [-4.536, 8.476, 14.863], [-2.275, 9.911, 14.836], [-8.036, 6.307, 15.399], [2.342, 6.892, 15.441], [0.526, 8.736, 15.607], [-4.89, 5.854, 15.677], [-0.281, 3.05, 15.703], [-2.039, 7.281, 15.83], [2.568, 4.39, 15.89], [-6.575, 8.068, 17.057], [0.533, 6.214, 17.272], [-2.048, 4.866, 17.257], [-3.722, 9.036, 17.495], [-5.302, 3.718, 17.405], [-0.74, 1.157, 17.694], [-7.089, 5.602, 17.946], [-4.339, 6.267, 18.32], [-2.955, 2.621, 18.429], [0.272, 3.583, 18.409], [-1.689, 7.407, 18.484], [2.946, 4.643, 18.453], [-5.242, 8.517, 19.835], [-0.892, 5.396, 19.938], [0.741, 1.317, 20.066], [-2.178, 9.806, 19.904], [-3.533, 4.603, 20.277], [1.976, 6.471, 20.012], [1.242, 3.982, 21.027], [-2.923, 7.281, 20.996], [-1.55, 2.831, 20.871], [-4.525, 10.994, 20.986], [-5.707, 6.096, 20.9], [-0.138, 7.93, 20.792], [-6.209, 8.282, 22.595], [-1.866, 5.056, 22.501], [-0.545, 1.16, 22.723], [-3.428, 9.153, 22.901], [-5.071, 3.779, 22.409], [0.989, 6.204, 22.8], [0.124, 3.666, 23.693], [-4.308, 6.292, 23.356], [-2.896, 2.637, 23.705], [3.109, 4.702, 23.607], [-7.058, 5.598, 23.205], [-1.428, 7.422, 23.735]]}, "structure_relaxed_in_r2scan": {"lattice_angstrom": [[4.324, 6.115, 0.0], [-8.647, 6.115, 0.0], [-1.92, -1.183, 40.622]], "species": ["Ti", "Ti", "Ti", "Ti", "Ti", "Ti", "Ti", "Ti", "Ti", "Ti", "Ti", "Ti", "Ti", "Ti", "Ti", "Te", "Te", "Te", "Ti", "Ti", "Ti", "Te", "Zn", "Te", "Te", "Zn", "Zn", "Te", "Te", "Zn", "Te", "Zn", "Te", "Zn", "Te", "Te", "Te", "Zn", "Zn", "Zn", "Te", "Te", "Te", "Zn", "Zn", "Zn", "Te", "Te", "Te", "Zn", "Zn", "Zn", "Te", "Te", "Te", "Zn", "Zn", "Zn", "Te", "Te", "Te", "Zn", "Zn", "Zn", "Te", "Te", "Te", "Zn", "Zn", "Zn", "Te", "Zn", "Zn", "Te", "Zn", "Te", "Zn", "Zn", "Te", "Te", "Te", "Zn", "Zn", "Zn", "Te", "Te", "Ti", "Te", "Te", "Ti", "Ti", "Te", "Te", "Ti", "Ti", "Zn", "Ti", "Ti", "Ti", "Ti", "Ti", "Ti", "Ti", "Ti", "Ti", "Ti", "Ti", "Ti", "Ti", "Ti", "Ti", "Ti", "Ti", "Ti", "Ti", "Ti", "Ti", "Ti", "Ti", "Ti", "Ti", "Ti", "Ti", "Ti", "Ti", "Ti", "Ti", "Ti", "Ti", "Ti", "Ti", "Ti", "Ti", "Ti", "Ti", "Ti", "Ti"], "cartesian_positions_angstrom": [[-4.159, 4.947, -15.793], [-3.04, 9.529, -15.617], [-5.701, 8.498, -15.594], [-1.041, 6.175, -15.478], [0.133, 1.813, -15.21], [1.565, 6.945, -14.994], [3.54, 5.034, -14.742], [-6.535, 5.913, -14.786], [0.836, 4.292, -14.412], [-2.093, 4.01, -14.207], [-3.372, 7.129, -14.184], [-0.838, 8.657, -14.252], [-6.186, 8.562, -13.108], [-0.499, 6.056, -12.841], [-3.529, 9.858, -12.907], [0.388, 0.458, -12.733], [-4.736, 4.977, -12.969], [1.46, 8.098, -12.396], [-0.182, 3.19, -12.087], [2.272, 5.028, -12.106], [-2.5, 4.748, -11.426], [-2.376, 7.697, -11.642], [-6.581, 8.946, -10.274], [0.143, 5.259, -10.16], [-4.469, 10.642, -9.769], [-1.792, 2.851, -9.675], [-2.212, 9.307, -9.518], [-4.2, 4.363, -9.332], [-6.546, 7.737, -7.755], [-4.239, 12.168, -7.588], [2.25, 7.564, -7.506], [-0.0, 6.182, -7.525], [-2.205, 7.622, -7.505], [-4.418, 6.203, -7.486], [-4.324, 4.586, -5.405], [-4.324, 10.701, -5.405], [0.0, 4.586, -5.405], [-2.162, 9.172, -5.405], [-6.486, 9.172, -5.405], [-2.162, 3.057, -5.405], [-2.162, 7.643, -3.243], [-6.486, 7.643, -3.243], [-2.162, 1.529, -3.243], [-4.324, 6.115, -3.243], [-8.647, 6.115, -3.243], [0.0, 6.115, -3.243], [-4.324, 4.586, -1.081], [-4.324, 10.701, -1.081], [0.0, 4.586, -1.081], [-2.162, 9.172, -1.081], [-6.486, 9.172, -1.081], [-2.162, 3.057, -1.081], [-2.162, 7.643, 1.081], [-6.486, 7.643, 1.081], [-2.162, 1.529, 1.081], [-4.324, 6.115, 1.081], [-8.647, 6.115, 1.081], [0.0, 6.115, 1.081], [-4.324, 4.586, 3.243], [-4.324, 10.701, 3.243], [0.0, 4.586, 3.243], [-2.162, 9.172, 3.243], [-6.486, 9.172, 3.243], [-2.162, 3.057, 3.243], [-2.162, 7.643, 5.405], [-6.486, 7.643, 5.405], [-2.162, 1.529, 5.405], [-4.324, 6.115, 5.405], [-8.647, 6.115, 5.405], [0.0, 6.115, 5.405], [-4.301, 4.497, 7.503], [2.191, 3.097, 7.54], [-2.253, 9.206, 7.578], [0.008, 4.619, 7.571], [-2.078, 2.982, 7.598], [-4.348, 10.785, 7.668], [-4.327, 6.49, 9.123], [0.17, 6.31, 9.593], [-6.58, 7.582, 9.626], [-2.16, 7.712, 9.818], [-2.11, 1.72, 9.836], [3.847, 5.691, 10.307], [-5.507, 9.279, 11.256], [-3.073, 9.285, 11.932], [0.96, 4.758, 11.92], [-6.377, 5.897, 13.128], [-4.916, 10.882, 13.188], [-0.832, 1.541, 13.201], [-0.819, 7.999, 13.368], [1.586, 2.719, 13.768], [0.286, 5.534, 14.432], [-2.451, 4.754, 14.459], [-4.535, 8.501, 14.824], [-2.245, 9.894, 14.804], [-7.996, 6.292, 15.455], [2.379, 6.902, 15.41], [0.512, 8.702, 15.638], [-4.87, 5.915, 15.655], [-0.321, 3.027, 15.685], [-2.075, 7.261, 15.824], [2.562, 4.402, 15.846], [-6.566, 8.103, 16.984], [0.613, 6.091, 17.176], [-2.096, 4.861, 17.308], [-3.665, 9.078, 17.442], [-5.202, 3.904, 17.418], [-0.682, 1.18, 17.681], [-7.076, 5.657, 18.023], [-4.263, 6.434, 18.293], [-2.983, 2.479, 18.342], [0.261, 3.616, 18.411], [-1.482, 7.514, 18.382], [2.892, 4.677, 18.438], [-5.156, 8.613, 19.898], [-0.762, 5.527, 19.997], [0.867, 1.41, 20.057], [-2.206, 9.773, 19.891], [-3.528, 4.483, 20.079], [2.012, 6.556, 20.106], [1.323, 4.061, 21.018], [-2.91, 7.18, 20.805], [-1.393, 2.928, 20.774], [-4.442, 11.125, 20.879], [-5.612, 6.084, 20.794], [-0.136, 7.992, 20.964], [-6.334, 8.216, 22.516], [-2.006, 5.064, 22.417], [-0.685, 1.083, 22.664], [-3.47, 9.055, 22.714], [-5.08, 3.864, 22.423], [0.914, 6.129, 22.852], [-0.012, 3.6, 23.643], [-4.374, 6.344, 23.335], [-2.939, 2.607, 23.608], [3.068, 4.622, 23.501], [-7.087, 5.602, 23.109], [-1.397, 7.444, 23.736]]}}, {"contact_face": "(0001)", "contact_strains_percent": [1.5, -4.8], "area_angstrom2": 79.3, "formula": "Te38Ti68Zn32", "electron_barrier_eV": 0.75, "hole_barrier_eV": 1.21, "interface_energy_J_per_m2": 0.28, "rough_electron_barriers_at_the_semiconductors_upper_and_lower_faces_from_the_field_in_its_middle_eV": [0.85, 0.65], "k_mesh": [4, 4, 1], "largest_force_eV_per_angstrom": 0.11, "relaxation_settled": true, "thickest_mixed_layer_angstrom": 0.3, "contact_atoms": 68, "contact_atoms_over_3.6_angstrom_from_the_semiconductors": 44, "structure_from_the_learned_potential": {"lattice_angstrom": [[4.324, 6.115, 0.0], [-8.647, 6.115, 0.0], [2.545, -4.433, 40.71]], "species": ["Ti", "Ti", "Ti", "Ti", "Ti", "Ti", "Ti", "Ti", "Ti", "Ti", "Ti", "Ti", "Ti", "Ti", "Ti", "Ti", "Ti", "Ti", "Ti", "Ti", "Ti", "Ti", "Te", "Te", "Ti", "Zn", "Te", "Te", "Te", "Te", "Zn", "Te", "Zn", "Zn", "Te", "Zn", "Zn", "Te", "Te", "Zn", "Te", "Te", "Te", "Zn", "Zn", "Zn", "Te", "Te", "Te", "Zn", "Zn", "Zn", "Te", "Te", "Te", "Zn", "Zn", "Zn", "Te", "Te", "Te", "Zn", "Zn", "Zn", "Te", "Te", "Te", "Zn", "Zn", "Zn", "Te", "Te", "Te", "Zn", "Zn", "Zn", "Te", "Zn", "Zn", "Te", "Zn", "Te", "Zn", "Te", "Zn", "Zn", "Te", "Te", "Te", "Te", "Ti", "Te", "Zn", "Te", "Ti", "Ti", "Ti", "Ti", "Ti", "Ti", "Ti", "Ti", "Ti", "Ti", "Ti", "Ti", "Ti", "Ti", "Ti", "Ti", "Ti", "Ti", "Ti", "Ti", "Ti", "Ti", "Ti", "Ti", "Ti", "Ti", "Ti", "Ti", "Ti", "Ti", "Ti", "Ti", "Ti", "Ti", "Ti", "Ti", "Ti", "Ti", "Ti", "Ti", "Ti", "Ti", "Ti", "Ti"], "cartesian_positions_angstrom": [[3.603, 5.867, -17.147], [-1.617, 5.207, -17.018], [-4.501, 9.15, -17.042], [-6.568, 4.725, -16.976], [1.307, 4.129, -16.957], [-4.238, 6.351, -16.925], [0.901, 6.984, -16.902], [-6.932, 7.573, -16.895], [-3.9, 3.563, -16.809], [-1.791, 7.986, -16.758], [-0.947, 2.502, -16.647], [-7.861, 5.98, -14.889], [-5.581, 10.341, -14.881], [-0.068, 5.27, -14.897], [-5.235, 7.697, -14.764], [-5.03, 4.869, -14.578], [2.478, 6.842, -14.623], [-2.642, 6.433, -14.589], [-2.287, 3.695, -14.512], [-2.964, 9.326, -14.589], [-0.199, 8.097, -14.422], [0.558, 2.481, -14.135], [1.48, 4.79, -12.732], [-6.419, 6.644, -12.541], [3.968, 5.848, -12.435], [-3.427, 5.155, -12.323], [-2.041, 8.004, -12.277], [-1.622, 2.212, -12.199], [-4.347, 10.746, -9.841], [-4.266, 4.593, -9.807], [-2.151, 9.217, -9.812], [-0.086, 4.77, -9.664], [-2.086, 3.141, -9.539], [2.061, 3.464, -9.202], [-2.18, 7.712, -7.63], [-4.269, 6.108, -7.582], [-4.327, 12.205, -7.571], [-6.473, 7.588, -7.565], [2.159, 7.599, -7.549], [-0.056, 6.156, -7.484], [-4.324, 4.586, -5.405], [-4.324, 10.701, -5.405], [0.0, 4.586, -5.405], [-2.162, 9.172, -5.405], [-6.486, 9.172, -5.405], [-2.162, 3.057, -5.405], [-2.162, 7.643, -3.243], [-6.486, 7.643, -3.243], [-2.162, 1.529, -3.243], [-4.324, 6.115, -3.243], [-8.647, 6.115, -3.243], [0.0, 6.115, -3.243], [-4.324, 4.586, -1.081], [-4.324, 10.701, -1.081], [0.0, 4.586, -1.081], [-2.162, 9.172, -1.081], [-6.486, 9.172, -1.081], [-2.162, 3.057, -1.081], [-2.162, 7.643, 1.081], [-6.486, 7.643, 1.081], [-2.162, 1.529, 1.081], [-4.324, 6.115, 1.081], [-8.647, 6.115, 1.081], [0.0, 6.115, 1.081], [-4.324, 4.586, 3.243], [-4.324, 10.701, 3.243], [0.0, 4.586, 3.243], [-2.162, 9.172, 3.243], [-6.486, 9.172, 3.243], [-2.162, 3.057, 3.243], [-2.162, 7.643, 5.405], [-6.486, 7.643, 5.405], [-2.162, 1.529, 5.405], [-4.324, 6.115, 5.405], [-8.647, 6.115, 5.405], [0.0, 6.115, 5.405], [0.019, 4.52, 7.532], [-2.178, 9.18, 7.53], [-6.438, 9.194, 7.531], [-4.354, 4.559, 7.554], [-2.191, 3.029, 7.587], [-4.311, 10.739, 7.612], [0.19, 6.201, 9.488], [-2.106, 7.476, 9.567], [-0.083, 0.277, 9.551], [-4.395, 6.072, 9.684], [-6.471, 7.739, 9.761], [-2.203, 1.772, 9.892], [-4.758, 4.328, 12.016], [-0.051, 5.047, 12.106], [-1.101, 7.736, 12.244], [-4.4, 11.82, 12.183], [-6.977, 8.456, 12.328], [-3.824, 7.838, 12.588], [-2.845, 10.152, 13.886], [-1.61, 1.707, 13.977], [-2.169, 4.874, 14.05], [-4.963, 5.901, 14.402], [0.35, 3.516, 14.443], [0.205, 6.538, 14.483], [2.696, 5.082, 14.297], [-7.598, 6.839, 14.482], [-0.123, 9.147, 14.5], [-5.447, 8.667, 14.608], [-2.314, 7.525, 14.871], [-5.877, 4.24, 16.477], [-2.55, 3.12, 16.375], [-0.654, 5.005, 16.582], [-4.166, 11.347, 16.502], [-3.413, 5.691, 16.672], [-0.112, 1.962, 16.675], [1.899, 6.536, 16.624], [-6.009, 7.001, 16.793], [-3.832, 8.741, 16.787], [2.07, 3.749, 16.748], [-0.664, 7.74, 16.936], [0.354, 6.324, 19.09], [-0.076, 9.308, 19.041], [-2.85, 10.244, 19.029], [3.046, 5.257, 19.044], [-2.054, 4.731, 19.049], [-4.886, 5.841, 19.146], [-7.638, 6.885, 19.108], [-1.791, 1.936, 18.994], [-2.552, 7.448, 18.914], [-5.322, 8.604, 19.124], [0.586, 3.585, 19.088], [-0.9, 7.646, 21.276], [-5.666, 4.278, 21.47], [-4.058, 11.438, 21.429], [1.93, 6.518, 21.411], [-3.262, 5.96, 21.337], [-6.022, 7.092, 21.465], [-0.152, 2.089, 21.383], [-2.893, 3.178, 21.347], [-3.678, 8.733, 21.348], [2.191, 3.752, 21.433], [-0.471, 4.856, 21.385]]}, "structure_relaxed_in_r2scan": {"lattice_angstrom": [[4.324, 6.115, 0.0], [-8.647, 6.115, 0.0], [2.529, -4.411, 40.684]], "species": ["Ti", "Ti", "Ti", "Ti", "Ti", "Ti", "Ti", "Ti", "Ti", "Ti", "Ti", "Ti", "Ti", "Ti", "Ti", "Ti", "Ti", "Ti", "Ti", "Ti", "Ti", "Ti", "Te", "Te", "Ti", "Zn", "Te", "Te", "Te", "Te", "Zn", "Te", "Zn", "Zn", "Te", "Zn", "Zn", "Te", "Te", "Zn", "Te", "Te", "Te", "Zn", "Zn", "Zn", "Te", "Te", "Te", "Zn", "Zn", "Zn", "Te", "Te", "Te", "Zn", "Zn", "Zn", "Te", "Te", "Te", "Zn", "Zn", "Zn", "Te", "Te", "Te", "Zn", "Zn", "Zn", "Te", "Te", "Te", "Zn", "Zn", "Zn", "Te", "Zn", "Zn", "Te", "Zn", "Te", "Zn", "Te", "Zn", "Zn", "Te", "Te", "Te", "Te", "Ti", "Te", "Zn", "Te", "Ti", "Ti", "Ti", "Ti", "Ti", "Ti", "Ti", "Ti", "Ti", "Ti", "Ti", "Ti", "Ti", "Ti", "Ti", "Ti", "Ti", "Ti", "Ti", "Ti", "Ti", "Ti", "Ti", "Ti", "Ti", "Ti", "Ti", "Ti", "Ti", "Ti", "Ti", "Ti", "Ti", "Ti", "Ti", "Ti", "Ti", "Ti", "Ti", "Ti", "Ti", "Ti", "Ti", "Ti"], "cartesian_positions_angstrom": [[3.557, 5.859, -17.131], [-1.71, 5.173, -17.037], [-4.49, 9.156, -16.985], [-6.593, 4.71, -16.918], [1.429, 4.083, -16.901], [-4.266, 6.354, -16.885], [0.948, 7.106, -16.898], [-6.921, 7.563, -16.831], [-4.011, 3.582, -16.821], [-1.771, 7.941, -16.753], [-0.893, 2.521, -16.672], [-7.816, 5.971, -14.864], [-5.499, 10.34, -14.779], [-0.059, 5.344, -15.013], [-5.192, 7.732, -14.714], [-5.026, 4.893, -14.586], [2.524, 6.856, -14.656], [-2.591, 6.44, -14.593], [-2.319, 3.714, -14.58], [-2.854, 9.316, -14.488], [-0.169, 8.055, -14.336], [0.558, 2.527, -14.186], [1.379, 4.922, -12.776], [-6.432, 6.698, -12.503], [3.92, 5.904, -12.431], [-3.41, 5.192, -12.328], [-2.041, 7.903, -12.193], [-1.694, 2.271, -12.263], [-4.376, 10.722, -9.843], [-4.275, 4.6, -9.828], [-2.16, 9.229, -9.822], [-0.091, 4.744, -9.658], [-2.112, 3.134, -9.554], [2.046, 3.434, -9.193], [-2.177, 7.718, -7.62], [-4.256, 6.095, -7.609], [-4.342, 12.185, -7.605], [-6.48, 7.568, -7.544], [2.155, 7.599, -7.54], [-0.059, 6.148, -7.502], [-4.324, 4.586, -5.405], [-4.324, 10.701, -5.405], [0.0, 4.586, -5.405], [-2.162, 9.172, -5.405], [-6.486, 9.172, -5.405], [-2.162, 3.057, -5.405], [-2.162, 7.643, -3.243], [-6.486, 7.643, -3.243], [-2.162, 1.529, -3.243], [-4.324, 6.115, -3.243], [-8.647, 6.115, -3.243], [0.0, 6.115, -3.243], [-4.324, 4.586, -1.081], [-4.324, 10.701, -1.081], [0.0, 4.586, -1.081], [-2.162, 9.172, -1.081], [-6.486, 9.172, -1.081], [-2.162, 3.057, -1.081], [-2.162, 7.643, 1.081], [-6.486, 7.643, 1.081], [-2.162, 1.529, 1.081], [-4.324, 6.115, 1.081], [-8.647, 6.115, 1.081], [0.0, 6.115, 1.081], [-4.324, 4.586, 3.243], [-4.324, 10.701, 3.243], [0.0, 4.586, 3.243], [-2.162, 9.172, 3.243], [-6.486, 9.172, 3.243], [-2.162, 3.057, 3.243], [-2.162, 7.643, 5.405], [-6.486, 7.643, 5.405], [-2.162, 1.529, 5.405], [-4.324, 6.115, 5.405], [-8.647, 6.115, 5.405], [0.0, 6.115, 5.405], [0.02, 4.499, 7.501], [-2.162, 9.176, 7.552], [-6.43, 9.191, 7.543], [-4.35, 4.577, 7.546], [-2.212, 3.023, 7.59], [-4.307, 10.739, 7.613], [0.18, 6.197, 9.443], [-2.086, 7.485, 9.569], [-0.094, 0.297, 9.561], [-4.354, 6.066, 9.724], [-6.456, 7.714, 9.746], [-2.226, 1.762, 9.86], [-4.76, 4.344, 12.054], [-0.088, 5.01, 12.102], [-1.047, 7.741, 12.3], [-4.454, 11.88, 12.24], [-6.986, 8.324, 12.315], [-3.792, 7.869, 12.578], [-2.832, 10.219, 13.907], [-1.64, 1.67, 14.127], [-2.196, 4.858, 14.116], [-4.958, 5.944, 14.399], [0.351, 3.505, 14.421], [0.143, 6.492, 14.521], [2.66, 5.092, 14.343], [-7.531, 6.879, 14.531], [-0.12, 9.14, 14.541], [-5.451, 8.672, 14.595], [-2.32, 7.561, 14.876], [-5.883, 4.269, 16.485], [-2.531, 3.119, 16.413], [-0.635, 5.004, 16.624], [-4.182, 11.375, 16.485], [-3.382, 5.696, 16.641], [-0.129, 1.941, 16.652], [1.865, 6.511, 16.693], [-5.954, 7.01, 16.833], [-3.859, 8.794, 16.76], [2.068, 3.719, 16.73], [-0.646, 7.768, 16.952], [0.343, 6.347, 19.129], [-0.109, 9.334, 19.114], [-2.848, 10.275, 19.015], [3.012, 5.268, 19.054], [-2.024, 4.771, 19.084], [-4.92, 5.862, 19.159], [-7.612, 6.934, 19.177], [-1.785, 1.949, 19.0], [-2.602, 7.479, 18.829], [-5.341, 8.622, 19.16], [0.552, 3.607, 19.058], [-0.945, 7.632, 21.238], [-5.666, 4.312, 21.469], [-4.085, 11.407, 21.366], [1.928, 6.521, 21.416], [-3.251, 5.95, 21.314], [-5.959, 7.07, 21.612], [-0.188, 2.099, 21.358], [-2.866, 3.168, 21.337], [-3.645, 8.738, 21.306], [2.159, 3.728, 21.418], [-0.435, 4.845, 21.441]]}}, {"contact_face": "(0001)", "contact_strains_percent": [-1.8, -3.8], "area_angstrom2": 105.8, "formula": "Te49Ti102Zn41", "electron_barrier_eV": 0.75, "hole_barrier_eV": 1.21, "interface_energy_J_per_m2": 0.26, "rough_electron_barriers_at_the_semiconductors_upper_and_lower_faces_from_the_field_in_its_middle_eV": [0.62, 0.88], "k_mesh": [4, 2, 1], "largest_force_eV_per_angstrom": 0.098, "relaxation_settled": true, "thickest_mixed_layer_angstrom": 2.0, "contact_atoms": 102, "contact_atoms_over_3.6_angstrom_from_the_semiconductors": 64, "structure_from_the_learned_potential": {"lattice_angstrom": [[-8.647, 0.0, 0.0], [-4.324, -12.229, 0.0], [4.829, 1.801, 40.679]], "species": ["Ti", "Ti", "Ti", "Ti", "Ti", "Ti", "Ti", "Ti", "Ti", "Ti", "Ti", "Ti", "Ti", "Ti", "Ti", "Ti", "Ti", "Ti", "Te", "Ti", "Ti", "Te", "Te", "Ti", "Ti", "Ti", "Ti", "Ti", "Ti", "Ti", "Te", "Zn", "Zn", "Te", "Zn", "Te", "Te", "Zn", "Te", "Te", "Te", "Te", "Te", "Zn", "Zn", "Zn", "Zn", "Te", "Te", "Te", "Te", "Zn", "Zn", "Zn", "Zn", "Te", "Te", "Te", "Te", "Zn", "Zn", "Zn", "Zn", "Te", "Te", "Te", "Te", "Zn", "Zn", "Zn", "Zn", "Te", "Te", "Te", "Te", "Zn", "Zn", "Zn", "Zn", "Te", "Te", "Te", "Te", "Zn", "Zn", "Zn", "Zn", "Te", "Te", "Te", "Te", "Zn", "Zn", "Zn", "Zn", "Te", "Zn", "Te", "Zn", "Te", "Zn", "Zn", "Te", "Zn", "Zn", "Te", "Zn", "Zn", "Te", "Te", "Te", "Te", "Ti", "Te", "Te", "Ti", "Ti", "Te", "Zn", "Ti", "Ti", "Ti", "Ti", "Te", "Ti", "Ti", "Ti", "Ti", "Ti", "Ti", "Ti", "Ti", "Ti", "Ti", "Ti", "Ti", "Ti", "Ti", "Ti", "Ti", "Ti", "Ti", "Ti", "Ti", "Ti", "Ti", "Ti", "Ti", "Ti", "Ti", "Ti", "Ti", "Ti", "Ti", "Ti", "Ti", "Ti", "Ti", "Ti", "Ti", "Ti", "Ti", "Ti", "Ti", "Ti", "Ti", "Ti", "Ti", "Ti", "Ti", "Ti", "Ti", "Ti", "Ti", "Ti", "Ti", "Ti", "Ti", "Ti", "Ti", "Ti", "Ti", "Ti", "Ti", "Ti", "Ti", "Ti", "Ti", "Ti", "Ti", "Ti", "Ti"], "cartesian_positions_angstrom": [[-4.124, -11.202, -14.917], [-7.016, -11.254, -14.857], [-9.83, -11.219, -14.861], [-11.295, -8.818, -14.85], [-7.043, -1.443, -14.948], [-5.578, -3.962, -14.898], [-1.224, -1.475, -14.931], [-4.105, -6.433, -14.786], [-8.438, -3.885, -14.779], [-2.772, -3.968, -14.803], [-5.542, -8.709, -14.675], [-9.83, -6.301, -14.701], [-8.339, -8.839, -14.595], [-4.132, -1.543, -14.684], [-7.067, -6.296, -14.518], [-5.6, -10.469, -12.569], [-11.334, -10.495, -12.584], [-8.435, -10.565, -12.381], [-5.762, -0.705, -12.535], [-6.864, -3.238, -12.608], [-9.862, -8.115, -12.434], [-2.689, -5.547, -12.389], [-2.499, -0.712, -12.501], [-1.339, -3.19, -12.552], [-5.486, -5.552, -12.358], [-3.996, -8.137, -12.334], [-8.455, -0.752, -12.559], [-6.952, -8.004, -12.143], [-8.383, -5.494, -12.116], [-4.1, -2.977, -11.943], [-4.169, -11.28, -10.387], [-10.522, -9.512, -10.251], [-6.61, -9.72, -10.109], [-5.033, -7.236, -9.991], [-5.973, -4.064, -10.111], [-8.414, -2.644, -10.377], [-8.755, -7.348, -9.947], [-2.284, -3.45, -9.881], [-4.351, -1.891, -9.372], [-6.542, -10.651, -7.576], [-10.648, -10.543, -7.632], [-2.214, -4.701, -7.567], [-6.568, -4.618, -7.536], [-12.882, -11.9, -7.327], [-4.443, -6.126, -7.526], [-8.636, -12.228, -7.508], [-8.684, -6.137, -7.515], [-8.647, -7.643, -5.405], [-4.324, -7.643, -5.405], [-4.324, -1.529, -5.405], [-8.647, -1.529, -5.405], [-6.486, -3.057, -5.405], [-2.162, -3.057, -5.405], [-6.486, -9.172, -5.405], [-10.809, -9.172, -5.405], [-6.486, -4.586, -3.243], [-2.162, -4.586, -3.243], [-6.486, -10.701, -3.243], [-10.809, -10.701, -3.243], [-8.647, -12.229, -3.243], [-4.324, -12.229, -3.243], [-4.324, -6.115, -3.243], [-8.647, -6.115, -3.243], [-4.324, -1.529, -1.081], [-8.647, -1.529, -1.081], [-4.324, -7.643, -1.081], [-8.647, -7.643, -1.081], [-6.486, -9.172, -1.081], [-10.809, -9.172, -1.081], [-2.162, -3.057, -1.081], [-6.486, -3.057, -1.081], [-6.486, -10.701, 1.081], [-10.809, -10.701, 1.081], [-2.162, -4.586, 1.081], [-6.486, -4.586, 1.081], [-4.324, -6.115, 1.081], [-8.647, -6.115, 1.081], [-4.324, -12.229, 1.081], [-8.647, -12.229, 1.081], [-4.324, -7.643, 3.243], [-8.647, -7.643, 3.243], [-8.647, -1.529, 3.243], [-4.324, -1.529, 3.243], [-2.162, -3.057, 3.243], [-6.486, -3.057, 3.243], [-10.809, -9.172, 3.243], [-6.486, -9.172, 3.243], [-2.162, -4.586, 5.405], [-6.486, -4.586, 5.405], [-10.809, -10.701, 5.405], [-6.486, -10.701, 5.405], [-4.324, -12.229, 5.405], [-8.647, -12.229, 5.405], [-8.647, -6.115, 5.405], [-4.324, -6.115, 5.405], [-8.662, -1.599, 7.514], [-6.478, -3.072, 7.533], [-8.634, -7.689, 7.553], [-10.832, -9.168, 7.552], [-4.333, -1.556, 7.548], [-6.42, -9.179, 7.556], [-2.195, -3.107, 7.587], [-4.306, -7.599, 7.619], [-8.691, -5.925, 9.415], [-8.574, -0.088, 9.577], [-6.442, -10.797, 9.7], [-4.342, -0.103, 9.713], [-4.324, -6.01, 9.743], [-10.817, -10.692, 9.771], [-6.489, -4.452, 9.8], [-2.175, -4.407, 9.907], [-5.011, -7.774, 11.753], [-8.464, -4.327, 11.788], [-9.015, -7.168, 11.919], [-8.701, -1.448, 11.968], [-7.218, -9.425, 12.003], [-4.259, -10.525, 12.028], [-4.239, -1.175, 12.142], [-10.036, -10.241, 12.414], [-2.199, -2.728, 13.618], [-2.955, -7.998, 13.631], [-6.796, -5.908, 13.783], [-6.656, -0.616, 13.878], [-3.661, -5.216, 13.86], [-5.293, -3.013, 13.905], [-8.047, -11.375, 14.054], [-9.545, -5.494, 14.1], [-8.022, -3.228, 14.146], [-5.89, -9.302, 14.176], [-5.216, -12.17, 14.173], [-8.768, -8.626, 14.28], [-11.637, -10.463, 14.398], [-3.69, -1.853, 15.985], [-0.814, -2.102, 16.168], [-6.607, -7.181, 16.231], [-9.559, -11.827, 16.29], [-2.263, -4.331, 16.208], [-5.226, -4.576, 16.227], [-3.652, -6.958, 16.186], [-6.506, -2.19, 16.342], [-7.948, -4.665, 16.415], [-10.662, -9.244, 16.467], [-9.387, -6.943, 16.436], [-4.796, -9.516, 16.51], [-12.283, -12.027, 16.455], [-7.782, -9.555, 16.506], [-6.515, -11.86, 16.494], [-2.195, -1.405, 18.633], [-5.086, -1.314, 18.647], [-3.682, -3.74, 18.595], [-7.961, -1.376, 18.766], [-6.503, -3.817, 18.771], [-5.057, -6.228, 18.59], [-9.391, -3.816, 18.715], [-7.895, -6.28, 18.769], [-6.403, -8.706, 18.771], [-10.842, -6.161, 18.63], [-9.325, -8.642, 18.842], [-8.0, -11.159, 18.807], [-3.526, -8.576, 18.756], [-10.86, -11.064, 18.764], [-5.067, -11.129, 18.818], [-6.493, -11.905, 21.111], [-9.408, -11.912, 21.107], [-3.638, -2.109, 21.029], [-12.258, -11.929, 21.153], [-6.5, -2.139, 21.107], [-5.049, -4.56, 21.111], [-9.396, -2.132, 21.075], [-7.948, -4.556, 21.133], [-6.46, -6.996, 21.099], [-2.197, -4.528, 21.112], [-9.419, -6.961, 21.139], [-7.913, -9.419, 21.104], [-3.603, -6.963, 21.115], [-10.796, -9.464, 21.14], [-5.006, -9.464, 21.134], [-2.2, -1.346, 23.417], [-5.059, -1.371, 23.461], [-3.588, -3.776, 23.536], [-7.938, -1.348, 23.516], [-6.486, -3.828, 23.576], [-5.012, -6.214, 23.526], [-9.366, -3.838, 23.526], [-7.916, -6.269, 23.486], [-6.465, -8.696, 23.438], [-10.808, -6.19, 23.578], [-9.387, -8.64, 23.485], [-7.963, -11.104, 23.418], [-3.6, -8.61, 23.49], [-10.857, -11.123, 23.536], [-5.024, -11.126, 23.53]]}, "structure_relaxed_in_r2scan": {"lattice_angstrom": [[-8.647, 0.0, 0.0], [-4.324, -12.229, 0.0], [4.821, 1.827, 40.626]], "species": ["Ti", "Ti", "Ti", "Ti", "Ti", "Ti", "Ti", "Ti", "Ti", "Ti", "Ti", "Ti", "Ti", "Ti", "Ti", "Ti", "Ti", "Ti", "Te", "Ti", "Ti", "Te", "Te", "Ti", "Ti", "Ti", "Ti", "Ti", "Ti", "Ti", "Te", "Zn", "Zn", "Te", "Zn", "Te", "Te", "Zn", "Te", "Te", "Te", "Te", "Te", "Zn", "Zn", "Zn", "Zn", "Te", "Te", "Te", "Te", "Zn", "Zn", "Zn", "Zn", "Te", "Te", "Te", "Te", "Zn", "Zn", "Zn", "Zn", "Te", "Te", "Te", "Te", "Zn", "Zn", "Zn", "Zn", "Te", "Te", "Te", "Te", "Zn", "Zn", "Zn", "Zn", "Te", "Te", "Te", "Te", "Zn", "Zn", "Zn", "Zn", "Te", "Te", "Te", "Te", "Zn", "Zn", "Zn", "Zn", "Te", "Zn", "Te", "Zn", "Te", "Zn", "Zn", "Te", "Zn", "Zn", "Te", "Zn", "Zn", "Te", "Te", "Te", "Te", "Ti", "Te", "Te", "Ti", "Ti", "Te", "Zn", "Ti", "Ti", "Ti", "Ti", "Te", "Ti", "Ti", "Ti", "Ti", "Ti", "Ti", "Ti", "Ti", "Ti", "Ti", "Ti", "Ti", "Ti", "Ti", "Ti", "Ti", "Ti", "Ti", "Ti", "Ti", "Ti", "Ti", "Ti", "Ti", "Ti", "Ti", "Ti", "Ti", "Ti", "Ti", "Ti", "Ti", "Ti", "Ti", "Ti", "Ti", "Ti", "Ti", "Ti", "Ti", "Ti", "Ti", "Ti", "Ti", "Ti", "Ti", "Ti", "Ti", "Ti", "Ti", "Ti", "Ti", "Ti", "Ti", "Ti", "Ti", "Ti", "Ti", "Ti", "Ti", "Ti", "Ti", "Ti", "Ti", "Ti", "Ti", "Ti", "Ti"], "cartesian_positions_angstrom": [[-4.102, -11.242, -14.854], [-7.002, -11.271, -14.863], [-9.817, -11.199, -14.86], [-11.336, -8.869, -14.851], [-7.024, -1.464, -14.952], [-5.593, -3.969, -14.899], [-1.183, -1.46, -14.948], [-4.082, -6.471, -14.783], [-8.417, -3.909, -14.734], [-2.817, -3.999, -14.74], [-5.569, -8.777, -14.693], [-9.838, -6.295, -14.705], [-8.343, -8.864, -14.692], [-4.099, -1.551, -14.683], [-7.044, -6.366, -14.602], [-5.539, -10.514, -12.504], [-11.34, -10.515, -12.507], [-8.379, -10.594, -12.47], [-5.729, -0.706, -12.495], [-6.806, -3.258, -12.591], [-9.877, -8.178, -12.489], [-2.676, -5.594, -12.32], [-2.486, -0.736, -12.456], [-1.363, -3.226, -12.541], [-5.455, -5.591, -12.412], [-3.987, -8.153, -12.417], [-8.432, -0.826, -12.572], [-6.939, -8.058, -12.176], [-8.389, -5.504, -12.2], [-4.087, -3.032, -12.004], [-4.148, -11.486, -10.334], [-10.914, -9.193, -10.215], [-6.567, -9.754, -10.094], [-4.97, -7.334, -9.977], [-5.862, -4.165, -10.134], [-8.41, -2.854, -10.381], [-8.711, -7.362, -9.993], [-2.368, -3.422, -9.889], [-4.419, -1.839, -9.386], [-6.558, -10.65, -7.561], [-10.691, -10.483, -7.628], [-2.194, -4.69, -7.565], [-6.535, -4.628, -7.541], [-12.894, -11.865, -7.327], [-4.41, -6.112, -7.526], [-8.674, -12.208, -7.522], [-8.657, -6.142, -7.56], [-8.647, -7.643, -5.405], [-4.324, -7.643, -5.405], [-4.324, -1.529, -5.405], [-8.647, -1.529, -5.405], [-6.486, -3.057, -5.405], [-2.162, -3.057, -5.405], [-6.486, -9.172, -5.405], [-10.809, -9.172, -5.405], [-6.486, -4.586, -3.243], [-2.162, -4.586, -3.243], [-6.486, -10.701, -3.243], [-10.809, -10.701, -3.243], [-8.647, -12.229, -3.243], [-4.324, -12.229, -3.243], [-4.324, -6.115, -3.243], [-8.647, -6.115, -3.243], [-4.324, -1.529, -1.081], [-8.647, -1.529, -1.081], [-4.324, -7.643, -1.081], [-8.647, -7.643, -1.081], [-6.486, -9.172, -1.081], [-10.809, -9.172, -1.081], [-2.162, -3.057, -1.081], [-6.486, -3.057, -1.081], [-6.486, -10.701, 1.081], [-10.809, -10.701, 1.081], [-2.162, -4.586, 1.081], [-6.486, -4.586, 1.081], [-4.324, -6.115, 1.081], [-8.647, -6.115, 1.081], [-4.324, -12.229, 1.081], [-8.647, -12.229, 1.081], [-4.324, -7.643, 3.243], [-8.647, -7.643, 3.243], [-8.647, -1.529, 3.243], [-4.324, -1.529, 3.243], [-2.162, -3.057, 3.243], [-6.486, -3.057, 3.243], [-10.809, -9.172, 3.243], [-6.486, -9.172, 3.243], [-2.162, -4.586, 5.405], [-6.486, -4.586, 5.405], [-10.809, -10.701, 5.405], [-6.486, -10.701, 5.405], [-4.324, -12.229, 5.405], [-8.647, -12.229, 5.405], [-8.647, -6.115, 5.405], [-4.324, -6.115, 5.405], [-8.672, -1.578, 7.512], [-6.492, -3.044, 7.534], [-8.623, -7.677, 7.565], [-10.815, -9.176, 7.58], [-4.327, -1.553, 7.541], [-6.427, -9.202, 7.608], [-2.193, -3.124, 7.622], [-4.3, -7.628, 7.586], [-8.655, -5.882, 9.431], [-8.579, -0.097, 9.621], [-6.474, -10.817, 9.744], [-4.364, -0.151, 9.764], [-4.276, -6.003, 9.684], [-10.805, -10.697, 9.79], [-6.421, -4.43, 9.757], [-2.158, -4.409, 9.91], [-5.021, -7.702, 11.685], [-8.212, -4.452, 11.916], [-9.071, -7.162, 11.959], [-8.715, -1.465, 11.99], [-7.19, -9.371, 12.079], [-4.253, -10.424, 12.015], [-4.258, -1.181, 12.205], [-10.047, -10.248, 12.428], [-2.23, -2.689, 13.688], [-2.873, -7.865, 13.463], [-6.774, -6.093, 13.702], [-6.638, -0.574, 13.952], [-3.651, -5.209, 13.886], [-5.308, -3.06, 13.965], [-8.0, -11.371, 14.068], [-9.488, -5.446, 14.17], [-8.014, -3.137, 14.185], [-5.824, -9.259, 14.149], [-5.149, -12.097, 14.182], [-8.863, -8.675, 14.3], [-11.704, -10.323, 14.392], [-3.75, -1.954, 16.044], [-0.825, -2.092, 16.201], [-6.599, -7.12, 16.285], [-9.55, -11.817, 16.273], [-2.264, -4.378, 16.252], [-5.169, -4.551, 16.353], [-3.667, -7.041, 16.13], [-6.557, -2.155, 16.384], [-7.938, -4.614, 16.483], [-10.698, -9.298, 16.551], [-9.354, -6.994, 16.458], [-4.941, -9.496, 16.496], [-12.299, -11.97, 16.472], [-7.836, -9.551, 16.502], [-6.594, -11.919, 16.512], [-2.189, -1.408, 18.658], [-5.057, -1.3, 18.624], [-3.663, -3.743, 18.602], [-7.988, -1.388, 18.725], [-6.477, -3.803, 18.774], [-5.058, -6.272, 18.548], [-9.411, -3.797, 18.68], [-7.911, -6.274, 18.756], [-6.486, -8.693, 18.757], [-10.873, -6.201, 18.58], [-9.353, -8.676, 18.851], [-8.006, -11.138, 18.814], [-3.583, -8.624, 18.752], [-10.849, -11.116, 18.748], [-5.084, -11.138, 18.799], [-6.494, -11.92, 21.099], [-9.426, -11.93, 21.085], [-3.66, -2.123, 21.035], [-12.283, -11.925, 21.145], [-6.503, -2.13, 21.131], [-5.064, -4.582, 21.121], [-9.391, -2.15, 21.069], [-7.939, -4.56, 21.137], [-6.457, -7.009, 21.059], [-2.184, -4.556, 21.081], [-9.422, -6.988, 21.116], [-7.929, -9.423, 21.119], [-3.609, -6.979, 21.053], [-10.809, -9.484, 21.138], [-5.044, -9.478, 21.116], [-2.22, -1.347, 23.403], [-5.07, -1.385, 23.496], [-3.592, -3.778, 23.497], [-7.954, -1.334, 23.51], [-6.502, -3.808, 23.528], [-5.034, -6.214, 23.501], [-9.382, -3.833, 23.488], [-7.938, -6.257, 23.448], [-6.478, -8.696, 23.443], [-10.823, -6.2, 23.517], [-9.394, -8.651, 23.504], [-7.96, -11.108, 23.397], [-3.608, -8.62, 23.447], [-10.871, -11.138, 23.504], [-5.014, -11.133, 23.538]]}}], "notes_on_the_results": {"notes": ["in cells 1, 2, 3 and 4 the two interfaces together are rich in the semiconductor's anions, as the search could choose among a face's endings and add atoms; a real contact with fewer to draw on could have another barrier", "the chemical potentials given are in the middle of the range that the two crystals allow; the search could add or remove atoms at those, as if from a reservoir, and the interface energy includes what that gained; had the two crystals been their only source, with pure elements left over, the same cells would give about 0.4 J/m², or less if those elements reacted in turn", "in 2 of its 4 cells the two crystals have mixed, so the interface isn't abrupt: the barrier there is that of the mixed layer found, and not of the contact's own crystal and face, and the interface energy includes the heat of that reaction, as far as this thin cell and short search let it go", "the calculated gap is 0.2 to 0.4 eV narrower than the measured one"]}, "run_times": ["structure search with the learned potential PET-MAD, 5 runs (98 to 192 atoms): 577 to 1,293 s each on 16 vCPUs (AMD EPYC).", "r²SCAN relaxation in our DFT code, 3 runs (98 to 138 atoms): 219 to 440 s each on 16 vCPUs (AMD EPYC, Intel Xeon).", "r²SCAN single point in our DFT code (98 atoms): 613 s on 16 vCPUs (AMD EPYC).", "r²SCAN single point in our DFT code, 3 runs (137 to 192 atoms): 162 to 226 s each on 60 vCPUs (AMD EPYC).", "r²SCAN relaxation in our DFT code (192 atoms): 809 s on 60 vCPUs (AMD EPYC)."]}